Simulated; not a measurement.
{"material": "BaZrO₃/Ba₀.₅Pb₀.₅SnO₃ on Ba₀.₅Pb₀.₅SnO₃(001)", "family": "junctions of perovskite oxides", "design": {"substrate": "Ba0.5Pb0.5SnO3", "face": "001", "first": "BaZrO3", "second": "Ba0.5Pb0.5SnO3"}, "junction": "BaZrO₃/Ba₀.₅Pb₀.₅SnO₃ on Ba₀.₅Pb₀.₅SnO₃(001)", "structure": "perovskite", "substrate": "Ba₀.₅Pb₀.₅SnO₃", "face": "(001)", "method": {"program": "dft", "version": "0.2.0 for most permittivities and relaxations of superlattices", "settings": "PAW at 520 eV. Each layer is relaxed in r²SCAN as a strained bulk crystal. Its band edges are those of a dielectric-dependent hybrid, which is PBE0 with its share of exact exchange set once to the inverse of the layer's electronic permittivity in r²SCAN. r²SCAN adds the shifts from a finer k-mesh and from spin–orbit coupling. The potentials at the atoms of an r²SCAN superlattice line up the two layers, whose middles are held while the interfaces relax, and the barriers are the mean of its two interfaces'."}, "check_against_measurements": {"summary": "The barrier for holes was compared with five measured junctions (Schafranek et al., 2011; Treske et al., 2015; Baniecki et al., 2017; Kim et al., 2019; Hoffmann et al., 2026), which are too few for a verdict. Two of the five are photoemission values that their authors think 0.3 and 0.4 eV too small, and two more junctions were left out since laboratories disagree. Its mean error was 0.58 eV in a value, more than the measured values' mean size of 0.34 eV, and 0.43 eV in a change between two junctions, which beats predicting no change (0.73 eV) only through one of the five. Two barriers calculated as 1.1 eV were measured as 0.16 and 0.30 eV, and one calculated as −0.54 eV as 0.15 eV. HSE06, which hadn't been chosen beforehand, did better on the same five, with 0.37 eV in a value and 0.16 eV in a change. The barrier for electrons did worse than predicting no change, with a mean error of 1.2 eV on six junctions, whose values were derived from valence offsets and gaps, or from tunnelling fits that their authors call underestimates (Kim et al., 2017 and 2019; Cho et al., 2021). Alloys and the gaps are unchecked.", "properties": {"barrier for holes": {"bar": "missed, with too few cases, an error in a change of 0.43 eV, against a bar of 0.35 and 0.73 for predicting no change, and an error in a value of 0.58 eV, against a bar of 0.17", "least_change_taken_as_resolved": "0.75 eV"}}, "failed": {"barrier for electrons": "an error in a change of 0.83 eV, against a bar of 0.13 and 0.27 for predicting no change"}}, "warnings": "An alloy is one small ordered cell, the interfaces are undoped, and the atoms don't vibrate. Whether a layer could be grown, or would relax its strain, separate or take another structure, is untested. Each bulk layer keeps a centre of inversion, so a ferroelectric is calculated unpolarised. The superlattice's free planes can polarise. In five junctions with a titanate, barring their moves in the plane changed the r²SCAN line-up by up to 0.05 eV. Relaxed in the DFT code's r²SCAN, eleven alloys' lattice constants lay from 0.1% below to 0.8% above the interpolated ones, so an alloy's strains can be out by that much. Two B cations in equal amounts are in rock-salt order, whose gap may be far from a random alloy's. The layers share an AO plane at one interface and a BO₂ plane at the other, and the barriers are the mean of the two. Those planes leave no charge even where the cations' valences differ, so any electron gas is left out.", "definitions": "The barrier for electrons is the second layer's conduction edge less the first's, and that for holes is the first's valence edge less the second's. Of the four methods, the last is the result, and the only one that the check against measurements speaks of. The substrate only sets the lattice in the plane. Strain is positive under tension, against a lattice that in an alloy is interpolated linearly between calculated ones.", "barriers_from_the_first_layer_into_the_second_eV": {"r²SCAN": {"electrons": -1.801, "holes": -0.071}, "HSE06": {"electrons": -1.941, "holes": -0.181}, "dielectric-dependent hybrid": {"electrons": -2.022, "holes": -0.265}, "that hybrid with spin–orbit coupling": {"electrons": -2.008, "holes": -0.256}}, "calculated_alignment": "straddling (type I)", "layers": [{"material": "BaZrO₃", "is_an_ordered_model_of_an_alloy": false, "strains_along_the_cell_vectors_in_the_plane_percent": [-2.46, -2.46], "principal_strains_in_the_plane_percent": [-2.46, -2.46], "strain_along_the_growth_percent": 1.66, "mean_bonds_A": {"Zr–O": 2.091}, "mean_B_O_B_angles_degrees": {"in the plane": 165.6, "across the plane": 180.0}, "electronic_permittivity_r2scan": 4.51, "share_of_exact_exchange": 0.222, "orbitals_of_the_edges_r2scan": {"valence": {"O 2p": 0.986, "Ba 5p": 0.006}, "conduction": {"O 2p": 0.012, "Zr 4d": 0.988}}, "gap_eV": {"r²SCAN": 3.837, "HSE06": 4.818, "dielectric-dependent hybrid": 5.315, "that hybrid with spin–orbit coupling": 5.289}, "structure_before_relaxing_A": {"symbols": ["O", "O", "O", "O", "O", "O", "O", "O", "O", "O", "O", "O", "Zr", "Zr", "Zr", "Zr", "Ba", "Ba", "Ba", "Ba"], "cell": [[5.801, 0.0, 0.0], [0.0, 5.801, 0.0], [0.0, 0.0, 8.536366]], "positions": [[1.305225, 1.595275, -0.213417], [4.205725, 1.305225, 0.213417], [1.595275, 4.495775, -0.213417], [4.495775, 4.205725, 0.213417], [0.290039, 0.0, 2.134092], [2.610461, 2.9005, 2.134092], [1.595275, 1.305225, 4.481601], [4.495775, 1.595275, 4.054766], [1.305225, 4.205725, 4.481601], [4.205725, 4.495775, 4.054766], [-0.290039, 0.0, 6.402275], [3.190539, 2.9005, 6.402275], [0.0, 0.0, 0.0], [2.9005, 2.9005, 0.0], [0.0, 0.0, 4.268183], [2.9005, 2.9005, 4.268183], [2.9005, 0.0, 2.134092], [0.0, 2.9005, 2.134092], [2.9005, 0.0, 6.402275], [0.0, 2.9005, 6.402275]]}, "structure_after_relaxing_A": {"symbols": ["O", "O", "O", "O", "O", "O", "O", "O", "O", "O", "O", "O", "Zr", "Zr", "Zr", "Zr", "Ba", "Ba", "Ba", "Ba"], "cell": [[5.801, 0.0, 0.0], [0.0, 5.801, 0.0], [0.0, 0.000698, 8.549658]], "positions": [[1.266476, 1.63473, 8.549461], [4.166976, 1.266468, 0.000197], [1.634024, 4.53523, 8.549461], [4.534524, 4.166968, 0.000197], [0.000791, 0.000174, 2.137415], [2.899709, 2.900674, 2.137415], [1.634024, 1.266817, 4.275026], [4.534524, 1.634381, 4.274632], [1.266476, 4.167317, 4.275026], [4.166976, 4.534881, 4.274632], [5.800209, 0.000523, 6.412244], [2.901291, 2.901023, 6.412244], [0.0, 0.0, 0.0], [2.9005, 2.9005, -0.0], [-0.0, 0.000349, 4.274829], [2.9005, 2.900849, 4.274829], [2.901011, 0.000174, 2.137415], [-0.000511, 2.900674, 2.137415], [2.899989, 0.000523, 6.412244], [0.000511, 2.901023, 6.412244]]}}, {"material": "Ba₀.₅Pb₀.₅SnO₃", "is_an_ordered_model_of_an_alloy": true, "strains_along_the_cell_vectors_in_the_plane_percent": [0.0, 0.0], "principal_strains_in_the_plane_percent": [0.0, 0.0], "strain_along_the_growth_percent": 0.37, "mean_bonds_A": {"Sn–O": 2.064}, "mean_B_O_B_angles_degrees": {"in the plane": 169.9, "across the plane": 165.9}, "electronic_permittivity_r2scan": 4.87, "share_of_exact_exchange": 0.205, "orbitals_of_the_edges_r2scan": {"valence": {"O 2p": 0.836, "Pb 6s": 0.15, "Pb 6p": 0.006}, "conduction": {"O 2s": 0.172, "O 2p": 0.174, "Sn 5s": 0.612, "Ba 6s": 0.011, "Pb 6s": 0.027}}, "gap_eV": {"r²SCAN": 1.965, "HSE06": 2.696, "dielectric-dependent hybrid": 3.028, "that hybrid with spin–orbit coupling": 3.025}, "structure_before_relaxing_A": {"symbols": ["O", "O", "O", "O", "O", "O", "O", "O", "O", "O", "O", "O", "Sn", "Sn", "Sn", "Sn", "Ba", "Pb", "Ba", "Pb"], "cell": [[5.801, 0.0, 0.0], [0.0, 5.801, 0.0], [0.0, 0.0, 8.203]], "positions": [[1.305225, 1.595275, -0.205096], [4.205725, 1.305225, 0.205096], [1.595275, 4.495775, -0.205096], [4.495775, 4.205725, 0.205096], [0.29002, 0.0, 2.05075], [2.61048, 2.9005, 2.05075], [1.305225, 1.595275, 4.306596], [4.205725, 1.305225, 3.896404], [1.595275, 4.495775, 4.306596], [4.495775, 4.205725, 3.896404], [-0.29002, 0.0, 6.15225], [3.19052, 2.9005, 6.15225], [0.0, 0.0, 0.0], [2.9005, 2.9005, 0.0], [0.0, 0.0, 4.1015], [2.9005, 2.9005, 4.1015], [2.9005, 0.0, 2.05075], [0.0, 2.9005, 2.05075], [2.9005, 0.0, 6.15225], [0.0, 2.9005, 6.15225]]}, "structure_after_relaxing_A": {"symbols": ["O", "O", "O", "O", "O", "O", "O", "O", "O", "O", "O", "O", "Sn", "Sn", "Sn", "Sn", "Ba", "Pb", "Ba", "Pb"], "cell": [[5.801, 0.0, 0.0], [0.0, 5.801, 0.0], [0.0, 0.0, 8.233284]], "positions": [[1.346088, 1.554399, 8.070616], [4.250444, 1.349955, 0.000765], [1.550556, 4.451045, 8.232518], [4.454912, 4.246601, 0.162667], [0.1122, 0.228698, 2.058321], [2.671036, 2.789172, 2.058321], [1.346088, 1.554399, 4.279309], [4.250444, 1.349955, 4.115876], [1.550556, 4.451045, 4.117407], [4.454912, 4.246601, 3.953974], [5.6888, -0.228698, 6.174963], [3.129964, 3.011828, 6.174963], [-0.0, 0.0, -0.0], [2.9005, 2.9005, -0.0], [-0.0, 0.0, 4.116642], [2.9005, 2.9005, 4.116642], [2.932734, -0.032411, 2.058321], [0.134153, 2.765682, 2.058321], [2.868266, 0.032411, 6.174963], [-0.134153, 3.035318, 6.174963]]}}], "superlattice": {"thicknesses_A": {"Ba₀.₅Pb₀.₅SnO₃": 22.6, "BaZrO₃": 27.8}, "atoms_held": [1, 3, 6, 8, 11, 14, 17, 20, 23, 26, 29, 31, 34, 36, 39, 42, 45, 48, 51, 53, 56, 59, 63, 66, 70, 73, 76, 79, 82, 85, 89, 92, 95, 98, 102, 105, 108, 111, 115, 118], "structure_before_relaxing_A": {"symbols": ["O", "O", "O", "O", "O", "O", "O", "O", "O", "O", "O", "O", "O", "O", "O", "O", "O", "O", "O", "O", "O", "O", "O", "O", "O", "O", "O", "O", "O", "O", "O", "O", "O", "Sn", "Sn", "Sn", "Sn", "Sn", "Sn", "Sn", "Sn", "Sn", "Sn", "Sn", "Ba", "Ba", "Ba", "Pb", "Pb", "Pb", "Ba", "Ba", "Pb", "Pb", "Pb", "O", "O", "O", "O", "O", "O", "O", "O", "O", "O", "O", "O", "O", "O", "O", "O", "O", "O", "O", "O", "O", "O", "O", "O", "O", "O", "O", "O", "O", "O", "O", "O", "O", "O", "O", "O", "O", "O", "O", "Zr", "Zr", "Zr", "Zr", "Zr", "Zr", "Zr", "Zr", "Zr", "Zr", "Zr", "Zr", "Zr", "Ba", "Ba", "Ba", "Ba", "Ba", "Ba", "Ba", "Ba", "Ba", "Ba", "Ba", "Ba", "Ba"], "cell": [[5.801, 0.0, 0.0], [0.0, 5.801, 0.0], [0.0, 0.002268, 50.42792]], "positions": [[1.346088, 1.556668, 50.265252], [1.346088, 1.554399, 8.070616], [1.346088, 1.554399, 16.3039], [4.250444, 1.349955, 8.234049], [4.250444, 1.349955, 16.467333], [1.550556, 4.453314, 50.427154], [1.550556, 4.451045, 8.232518], [1.550556, 4.451045, 16.465802], [4.454912, 4.246601, 8.395951], [4.454912, 4.246601, 16.629235], [0.1122, 0.228698, 2.058321], [0.1122, 0.228698, 10.291605], [0.1122, 0.228698, 18.524889], [2.671036, 2.789172, 2.058321], [2.671036, 2.789172, 10.291605], [2.671036, 2.789172, 18.524889], [1.346088, 1.554399, 4.279309], [1.346088, 1.554399, 12.512593], [1.346088, 1.554399, 20.745877], [4.250444, 1.349955, 4.115876], [4.250444, 1.349955, 12.34916], [4.250444, 1.349955, 20.582444], [1.550556, 4.451045, 4.117407], [1.550556, 4.451045, 12.350691], [1.550556, 4.451045, 20.583975], [4.454912, 4.246601, 3.953974], [4.454912, 4.246601, 12.187258], [4.454912, 4.246601, 20.420542], [5.6888, 5.572302, 6.174963], [5.6888, 5.572302, 14.408247], [3.129964, 3.011828, 6.174963], [3.129964, 3.011828, 14.408247], [3.129964, 3.011828, 22.641531], [-0.0, -0.0, 0.0], [-0.0, 5.801, 8.233284], [-0.0, 5.801, 16.466568], [2.9005, 2.9005, 8.233284], [2.9005, 2.9005, 16.466568], [-0.0, 5.801, 4.116642], [-0.0, 5.801, 12.349926], [-0.0, 5.801, 20.58321], [2.9005, 2.9005, 4.116642], [2.9005, 2.9005, 12.349926], [2.9005, 2.9005, 20.58321], [2.932734, 5.768589, 2.058321], [2.932734, 5.768589, 10.291605], [2.932734, 5.768589, 18.524889], [0.134153, 2.765682, 2.058321], [0.134153, 2.765682, 10.291605], [0.134153, 2.765682, 18.524889], [2.868266, 0.032411, 6.174963], [2.868266, 0.032411, 14.408247], [5.666847, 3.035318, 6.174963], [5.666847, 3.035318, 14.408247], [5.666847, 3.035318, 22.641531], [1.266476, 1.634207, 24.778748], [1.266476, 1.634905, 33.328406], [1.266476, 1.635603, 41.878064], [4.166976, 1.266643, 24.779142], [4.166976, 1.267341, 33.3288], [4.166976, 1.268039, 41.878458], [4.166976, 1.266468, 0.000197], [1.634024, 4.534707, 24.778748], [1.634024, 4.535405, 33.328406], [1.634024, 4.536103, 41.878064], [4.534524, 4.167143, 24.779142], [4.534524, 4.167841, 33.3288], [4.534524, 4.168539, 41.878458], [4.534524, 4.166968, 0.000197], [0.000791, 5.801349, 26.91636], [0.000791, 5.802047, 35.466018], [0.000791, 5.802745, 44.015676], [2.899709, 2.900849, 26.91636], [2.899709, 2.901547, 35.466018], [2.899709, 2.902245, 44.015676], [1.634024, 1.266992, 29.053971], [1.634024, 1.26769, 37.603629], [1.634024, 1.268388, 46.153287], [4.534524, 1.634556, 29.053577], [4.534524, 1.635254, 37.603235], [4.534524, 1.635952, 46.152893], [1.266476, 4.167492, 29.053971], [1.266476, 4.16819, 37.603629], [1.266476, 4.168888, 46.153287], [4.166976, 4.535056, 29.053577], [4.166976, 4.535754, 37.603235], [4.166976, 4.536452, 46.152893], [5.800209, 5.801, 22.641531], [5.800209, 5.801698, 31.191189], [5.800209, 5.802396, 39.740847], [5.800209, 5.803094, 48.290505], [2.901291, 2.901198, 31.191189], [2.901291, 2.901896, 39.740847], [2.901291, 2.902594, 48.290505], [-0.0, 5.801175, 24.778945], [-0.0, 5.801873, 33.328603], [-0.0, 5.802571, 41.878261], [2.9005, 2.900675, 24.778945], [2.9005, 2.901373, 33.328603], [2.9005, 2.902071, 41.878261], [2.9005, 2.9005, -0.0], [-0.0, 5.801524, 29.053774], [-0.0, 5.802222, 37.603432], [-0.0, 5.80292, 46.15309], [2.9005, 2.901024, 29.053774], [2.9005, 2.901722, 37.603432], [2.9005, 2.90242, 46.15309], [2.901011, 5.801349, 26.91636], [2.901011, 5.802047, 35.466018], [2.901011, 5.802745, 44.015676], [5.800489, 2.900849, 26.91636], [5.800489, 2.901547, 35.466018], [5.800489, 2.902245, 44.015676], [2.899989, 5.801, 22.641531], [2.899989, 5.801698, 31.191189], [2.899989, 5.802396, 39.740847], [2.899989, 5.803094, 48.290505], [0.000511, 2.901198, 31.191189], [0.000511, 2.901896, 39.740847], [0.000511, 2.902594, 48.290505]]}, "structure_after_relaxing_A": {"symbols": ["O", "O", "O", "O", "O", "O", "O", "O", "O", "O", "O", "O", "O", "O", "O", "O", "O", "O", "O", "O", "O", "O", "O", "O", "O", "O", "O", "O", "O", "O", "O", "O", "O", "Sn", "Sn", "Sn", "Sn", "Sn", "Sn", "Sn", "Sn", "Sn", "Sn", "Sn", "Ba", "Ba", "Ba", "Pb", "Pb", "Pb", "Ba", "Ba", "Pb", "Pb", "Pb", "O", "O", "O", "O", "O", "O", "O", "O", "O", "O", "O", "O", "O", "O", "O", "O", "O", "O", "O", "O", "O", "O", "O", "O", "O", "O", "O", "O", "O", "O", "O", "O", "O", "O", "O", "O", "O", "O", "O", "Zr", "Zr", "Zr", "Zr", "Zr", "Zr", "Zr", "Zr", "Zr", "Zr", "Zr", "Zr", "Zr", "Ba", "Ba", "Ba", "Ba", "Ba", "Ba", "Ba", "Ba", "Ba", "Ba", "Ba", "Ba", "Ba"], "cell": [[5.801, 0.0, 0.0], [0.0, 5.801, 0.0], [0.0, 0.002268, 50.42792]], "positions": [[1.398074, 1.488346, 50.325926], [1.346088, 1.554399, 8.070616], [1.341135, 1.560039, 16.327779], [4.250444, 1.349955, 8.234049], [4.246554, 1.346787, 16.464337], [1.496671, 4.416189, 50.36513], [1.550556, 4.451045, 8.232518], [1.555993, 4.45738, 16.462701], [4.454912, 4.246601, 8.395951], [4.454416, 4.247887, 16.617623], [0.081447, 0.2179, 2.052856], [0.1122, 0.228698, 10.291605], [0.094349, 0.221637, 18.529677], [2.727919, 2.820836, 2.075543], [2.671036, 2.789172, 10.291605], [2.682271, 2.80732, 18.52953], [1.285229, 1.611295, 4.221014], [1.346088, 1.554399, 12.512593], [1.319835, 1.582145, 20.704697], [4.209636, 1.301007, 4.111882], [4.250444, 1.349955, 12.34916], [4.227712, 1.333838, 20.592663], [1.60233, 4.500782, 4.110709], [1.550556, 4.451045, 12.350691], [1.57277, 4.479894, 20.591462], [4.514097, 4.189313, 3.98734], [4.454912, 4.246601, 12.187258], [4.478781, 4.224667, 20.497514], [5.70055, 5.577765, 6.173679], [5.6888, 5.572302, 14.408247], [3.121327, 3.00077, 6.173173], [3.129964, 3.011828, 14.408247], [3.082735, 2.974134, 22.650631], [0.009296, -0.008811, -0.056611], [0.0, 5.801, 8.233284], [-0.001837, 5.797168, 16.468668], [2.9005, 2.9005, 8.233284], [2.904282, 2.902896, 16.468894], [-0.001924, 5.78711, 4.109535], [0.0, 5.801, 12.349926], [0.000441, 5.809252, 20.59553], [2.909624, 2.902891, 4.115223], [2.9005, 2.9005, 12.349926], [2.891023, 2.901024, 20.595101], [2.936832, 5.768494, 2.017409], [2.932734, 5.768589, 10.291605], [2.934461, 5.766952, 18.530136], [0.173632, 2.700171, 2.120095], [0.134153, 2.765682, 10.291605], [0.154119, 2.740836, 18.531002], [2.865861, 0.035681, 6.178284], [2.868266, 0.032411, 14.408247], [5.660234, 3.042199, 6.179331], [5.666847, 3.035318, 14.408247], [5.603204, 3.092903, 22.601614], [1.293118, 1.607562, 24.711428], [1.266476, 1.634905, 33.328406], [1.266083, 1.636255, 41.870275], [4.158408, 1.253043, 24.826385], [4.166976, 1.267341, 33.3288], [4.167539, 1.268013, 41.875022], [4.317895, 1.390529, -0.067048], [1.647963, 4.543932, 24.827871], [1.634024, 4.535405, 33.328406], [1.634015, 4.53611, 41.875139], [4.561095, 4.140501, 24.806539], [4.534524, 4.167841, 33.3288], [4.534084, 4.169875, 41.880542], [4.388881, 4.340303, 0.013756], [0.010194, 5.817341, 26.912022], [0.000791, 5.802047, 35.466018], [0.009001, 5.809629, 44.014984], [2.885882, 2.890149, 26.911677], [2.899709, 2.901547, 35.466018], [2.895525, 2.893742, 44.008645], [1.632274, 1.26874, 29.066088], [1.634024, 1.26769, 37.603629], [1.630861, 1.274241, 46.163492], [4.53147, 1.632114, 29.052196], [4.534524, 1.635254, 37.603235], [4.533902, 1.633511, 46.147496], [1.269251, 4.170689, 29.051748], [1.266476, 4.16819, 37.603629], [1.272291, 4.171658, 46.145483], [4.172429, 4.529383, 29.044489], [4.166976, 4.535754, 37.603235], [4.168716, 4.536152, 46.120657], [5.72903, 5.619792, 22.651055], [5.79744, 5.799774, 31.189683], [5.800209, 5.802396, 39.740847], [5.781244, 5.775228, 48.275781], [2.902559, 2.904669, 31.189679], [2.901291, 2.901896, 39.740847], [2.925566, 2.923842, 48.274811], [-0.009944, 5.815917, 24.787138], [0.0, 5.801873, 33.328603], [0.000806, 5.803403, 41.8778], [2.88422, 2.910285, 24.788909], [2.9005, 2.901373, 33.328603], [2.900559, 2.90164, 41.875724], [2.920011, 2.89876, -0.045639], [0.000391, 5.802624, 29.054091], [0.0, 5.802222, 37.603432], [0.000793, 5.800773, 46.149978], [2.899038, 2.900126, 29.054861], [2.9005, 2.901722, 37.603432], [2.905237, 2.903722, 46.14051], [2.898797, 5.801967, 26.926436], [2.901011, 5.802047, 35.466018], [2.900326, 5.8039, 44.012735], [5.799203, 2.900864, 26.901416], [5.800489, 2.901547, 35.466018], [5.802085, 2.902909, 44.015595], [2.855738, 5.845396, 22.670037], [2.90134, 5.800539, 31.191911], [2.899989, 5.802396, 39.740847], [2.903085, 5.803431, 48.28443], [8.8e-05, 2.900828, 31.189143], [0.000511, 2.901896, 39.740847], [0.010677, 2.899646, 48.30718]]}}, "run_times": ["r²SCAN relaxation of a strained layer in the DFT code, 4 runs (20 atoms): 36 to 101 s each on 16 vCPUs (AMD EPYC, Intel Xeon).", "r²SCAN bands and permittivity of a strained layer in the DFT code, 2 runs (20 atoms): 166 to 265 s each on 16 vCPUs (Intel Xeon).", "r²SCAN, HSE06, dielectric-dependent hybrid and spin–orbit levels of a strained layer in the DFT code, 2 runs (20 atoms): 121 to 342 s each on 16 vCPUs (AMD EPYC, Intel Xeon).", "r²SCAN relaxation of the superlattice (120 atoms): 170 s on 16 vCPUs (AMD EPYC)."]}